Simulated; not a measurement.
{"formula": "MgCoMn3O8", "space_group": "C2/m", "property": "magnetic ordering temperature, exchange couplings and magnons", "method": {"name": "r²SCAN+U (U = 2.3 eV on Co and 1.7 eV on Mn) fit to collinear orders' energies, with a classical Monte Carlo", "program": "The DFT code and UppASD 6.0.2", "known_error": "On oxides and fluorides with a U it was mostly too low, and came within a quarter of the measured ordering temperature for 7 of 9 in our first test but only 1 of 11 in a second, where it gave 0.1 to 2 times the measured one, and it was far too high for a ferromagnetic iodide."}, "notes": ["These values belong to the calculated collinear order, which may well not be the real one, and another order would have others.", "The couplings are from the energies of collinear orders, with the relaxed crystal held. 25 runs were made, in cells of up to 26 atoms. The k-meshes have 32 to 64 points.", "The Curie–Weiss temperature is much rougher than an ordering temperature, and can have the wrong sign where couplings compete.", "A coupling's neighbours are the number of such pairs that an atom of its first site has, on average.", "With a U the couplings and magnons may still be too strong. Classical spins order too low, which can hide that in the temperature.", "An element's sites are numbered as they come in the structure.", "The remaining notes are on the crystal's structure and ground state.", "In our tests on oxides, the gap in r²SCAN with a U missed measured ones by 0.5 eV on average, and was about as often too wide as too narrow.", "r²SCAN+U can choose the wrong magnetic order, or give one to a crystal that really has none."], "caution": "Some of these results are doubtful; see the notes after them.", "values": {"curie_temperature_K": 31, "mean_field_temperature_K": 65, "curie_weiss_temperature_K": 63, "model_keeps_the_order": true, "magnon_bandwidth_meV": 17, "spin_wave_stiffness_meV_Å2": 4.1, "exchange_stiffness_pJ_per_m": 0.12, "mean_spins_with_what_they_induce_μB": {"Mn1": 4.0, "Mn2": 3.0}, "chief_couplings": [{"pair": "Mn2–Mn2", "distance_Å": 2.82, "neighbours": 2, "J_meV": 4.49}, {"pair": "Mn2–Mn2", "distance_Å": 5.06, "neighbours": 2, "J_meV": -0.08}, {"pair": "Mn2–Mn2", "distance_Å": 5.64, "neighbours": 2, "J_meV": -1.84}, {"pair": "Mn2–Mn2", "distance_Å": 5.8, "neighbours": 2, "J_meV": -0.74}, {"pair": "Mn2–Mn2", "distance_Å": 5.8, "neighbours": 2, "J_meV": -0.32}, {"pair": "Mn2–Mn2", "distance_Å": 5.8, "neighbours": 2, "J_meV": -0.11}, {"pair": "Mn2–Mn2", "distance_Å": 5.96, "neighbours": 2, "J_meV": -0.14}, {"pair": "Mn1–Mn2", "distance_Å": 2.9, "neighbours": 4, "J_meV": 3.33}, {"pair": "Mn1–Mn2", "distance_Å": 4.93, "neighbours": 4, "J_meV": 0.78}, {"pair": "Mn1–Mn2", "distance_Å": 5.12, "neighbours": 4, "J_meV": 0.09}, {"pair": "Mn1–Mn1", "distance_Å": 5.79, "neighbours": 4, "J_meV": 1.58}, {"pair": "Mn1–Mn1", "distance_Å": 5.96, "neighbours": 4, "J_meV": 0.11}]}, "structure": {"cell": {"a": 10.119, "b": 5.644, "c": 5.808, "beta": 122.69}, "sites": [["Mg", "2a", 0, 0, 0], ["Co", "2c", 0, 0, 0.5], ["Mn", "2d", 0, 0.5, 0.5], ["Mn", "4f", 0.25, 0.25, 0.5], ["O", "4i", 0.2274, 0, 0.6966], ["O", "4i", 0.2415, 0, 0.2753], ["O", "8j", 0.0253, 0.2467, 0.2998]], "relaxed_in": "r²SCAN+U (U = 2.3 eV on Co and 1.7 eV on Mn)", "starting_structure": "a calculated one from the Materials Project"}, "ground_state": {"method": "r²SCAN+U", "program": "dft", "energy_above_hull_meV_per_atom": 80, "magnetic_order": "ferromagnetic", "kind_of_order_is_decided_in_this_method": false}, "notes_on_the_results": {"notes": ["They are fitted to E = −Σ J e·e over pairs of unit vectors, so a positive J favours parallel spins. There are 16 couplings, out to 6.0 Å, which take in those of longer bonds. Of the couplings, 4 are too small to tell from none, and taken as none. The fit misses the energies by 0.06 meV per spin, where those energies span 14 meV per spin.", "All of one atom's couplings add up to: Mn1 +23.5, Mn2 +10.9 meV.", "In the model this order is stable against every small turn, so no spiral, canting or other order lies lower.", "In one direction its order has next to no stiffness, since its layers or chains are hardly coupled or since couplings cancel, and a lone layer or chain of such spins never quite orders. So the Monte Carlo's figure is only an estimate: the temperature at which the order spreads across the finite sample that was simulated, or across one of its layers. Whether and where the real crystal orders would depend on its anisotropy and on quantum fluctuations, which are left out.", "The magnons are from linear spin-wave theory without anisotropy. Their stiffness is the geometric mean of three principal values that run from 0.30 to 25 meV Å².", "With the same couplings, quantum spins that all had one S would have mean-field and Curie–Weiss temperatures (S + 1)/S times as large as these classical ones. But the model's moments differ in size, and if the real spins do too, no such factor holds.", "The remaining notes are on the crystal's structure and ground state.", "The magnetic order is undecided, since the lowest states are too close to rank with confidence.", "The gap depends on the order: in r²SCAN+U and on the same k-points, another state, with opposed spins and no net moment, has a gap that is 0.10 eV wider."]}, "run_times": {"this_property": ["r²SCAN+U single point, 10 runs (spin-polarised): from 17 s (13 atoms, 4×4×4 k-mesh) to 71 s (26 atoms, 32 k-points) on 4 vCPUs (Intel Xeon), summing to 7.3 min.", "r²SCAN+U single point, 15 runs (26 atoms, spin-polarised): from 7 s (36 k-points) to 42 s (32 k-points) on 16 vCPUs (Intel Xeon), summing to 6.5 min.", "UppASD, classical Heisenberg Monte Carlo temperature scan with the model's ground state and spin waves (3 spins and 30 couplings per cell, supercells of some thousands of spins): 39 s on 16 vCPUs (AMD EPYC).", "Together these used 2.4 vCPU-hours."]}}